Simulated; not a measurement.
{"formula": "CsAgPuCl5", "space_group": "C2/c", "property": "effective masses", "method": {"name": "r²SCAN+rVV10 without spin–orbit coupling or phonons, as the bare bands' conductivity masses, averaged over each edge's carriers at 300 K", "program": "The DFT code and BoltzTraP2 26.3.1"}, "notes": ["A carrier's mass is the harmonic mean over directions.", "The distance to the next band is the least at one k-point, among the states within 0.1 eV of the edge.", "A density-of-states mass is that of one band with both spins which would hold as many carriers.", "The moments are held in their order, which a real crystal may have lost at 300 K. Another order, even of nearly the same energy, can halve or double a heavy mass.", "Values are capped at 50 mₑ. A heavier mass is only rough, and the interpolation's noise can make it far too light.", "In reality an actinide's 5f bands are much changed by spin–orbit coupling and by correlation, which are left out, so the figures for any edge that is made of them are only a rough guide.", "Coordinates of k are in the reciprocal axes of the conventional cell.", "The remaining notes are on the crystal's structure and ground state.", "A partly filled 5f shell has several states in r²SCAN, and a calculation can end in one that is up to 0.1 eV per atom above the lowest, with another gap and another ranking of the magnetic orders.", "r²SCAN puts the filled 5f levels of plutonium too high and the empty ones too low, so the real gap may be much wider than r²SCAN's, as it was by 1.5 to 2 eV in our tests of three dioxides.", "With spin–orbit coupling a gap in r²SCAN+rVV10 is usually too narrow, so it needn't be nearer the real one than the gap without.", "r²SCAN+rVV10 can choose the wrong magnetic order, or give one to a crystal that really has none."], "caution": "Some of these results are doubtful; see the notes after them.", "values": {"electron_mass_mₑ": 23, "electron_masses_by_direction_mₑ": {"at 6° from c": 14, "along b": 25, "at 6° from the normal to the bc plane": "over 50"}, "electron_density_of_states_mass_mₑ": 9.2, "effective_density_of_conduction_states_at_300_K_per_cm3": 7e+20, "conduction_bottom_at": "zone-boundary point k = (0, 1, 0)", "distance_to_the_next_conduction_band_of_its_spin_eV": 0.0, "distance_to_the_conduction_bottom_of_the_other_spin_eV": 1.61, "hole_mass_mₑ": "over 50", "hole_masses_by_direction_mₑ": {"along c": 38, "normal to the bc plane": "over 50", "along b": "over 50"}, "hole_density_of_states_mass_mₑ": 17, "effective_density_of_valence_states_at_300_K_per_cm3": 1.8e+21, "valence_top_at": "zone-boundary point k = (0.5, 0.5, 0)", "distance_to_the_next_valence_band_of_its_spin_eV": 0.0, "distance_to_the_valence_top_of_the_other_spin_eV": 1.39}, "structure": {"cell": {"a": 8.596, "b": 12.445, "c": 10.115, "beta": 106.64}, "sites": [["Cs", "4e", 0, 0.354, 0.25], ["Ag", "4e", 0, 0.6751, 0.25], ["Pu", "4a", 0, 0, 0], ["Cl", "4e", 0, 0.0816, 0.25], ["Cl", "8f", 0.1029, 0.1991, 0.5901], ["Cl", "8f", 0.1886, 0.4318, 0.954]], "relaxed_in": "r²SCAN+rVV10", "starting_structure": "a calculated one from the Alexandria database"}, "ground_state": {"method": "r²SCAN+rVV10", "program": "dft", "energy_above_hull_meV_per_atom": 64, "magnetic_order": "ferromagnetic", "kind_of_order_is_decided_in_this_method": false}, "notes_on_the_results": {"notes": ["Electrons, whose edge lies at the zone-boundary point k = (0, 1, 0): 14.0 mₑ at 6° from c, 24.9 along b and 53 at 6° from the normal to the bc plane, with a harmonic mean of 23.0. Their density-of-states mass, that of one band with both spins which would hold as many carriers as all their valleys do, is 9.20 mₑ. At the edge's own wavevector, the next band of its spin lies 0.09 eV higher. Among the states within 0.1 eV of the edge, that vertical distance falls to zero. The other spin's edge lies about 1.61 eV higher.", "The valence band comes within 0.02 eV of its top at the zone-boundary point k = (0, 1, 0) too.", "Holes, whose edge lies at the zone-boundary point k = (0.5, 0.5, 0): 38.0 mₑ along c, 4600 normal to the bc plane and 15000 along b, with a harmonic mean of 110. Their band comes within 0.02 eV of that edge at the zone-boundary point k = (0, 1, 0), where the gap counts as direct. Their density-of-states mass, that of one band with both spins which would hold as many carriers as all their valleys do, is 17.1 mₑ. At the edge's own wavevector, the next band of its spin lies 0.04 eV lower. Among the states within 0.1 eV of the edge, that vertical distance falls to zero. The other spin's edge lies about 1.39 eV lower.", "HSE06 puts the valence top at Γ, so the holes' masses may differ from these.", "The gap of these bands, 1.02 eV, is well under HSE06's, 3.46, so their edges may be other states than the real ones, or have other shapes.", "The remaining notes are on the crystal's structure and ground state.", "The ground state's moments on plutonium are the spins alone, without the orbital moments that spin–orbit coupling brings. The real moments on plutonium, and their order, may be quite different, or they may vanish.", "The magnetic order is undecided, since the lowest states are too close to rank with confidence."], "on_the_method": {"known_error": "We have no test on magnets or on bands as narrow as its electrons' and holes', whose masses depend strongly on the functional, and whose real carriers often hop as small polarons."}}, "run_times": {"this_property": ["r²SCAN+rVV10 single point with band energies, 6 runs (16 atoms, 96 k-points, spin-polarised): from 2.1 min (bands at 1 k-point) to 5.3 min (bands at 320 k-points) on 16 vCPUs (Intel Xeon), summing to 21 min.", "BoltzTraP2, band interpolation and Boltzmann transport (16 atoms, 10 bands, 191 irreducible k-points): 3 s on 4 vCPUs (AMD EPYC).", "Together these used 5.7 vCPU-hours."]}}